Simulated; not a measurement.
{"formula": "Nb2O5", "space_group": "C2/c", "property": "core-level binding energy in X-ray photoemission", "of": {"line": "O 1s"}, "method": {"name": "HSE06 without the valence electrons' spin–orbit coupling, with a core electron taken out of one atom in a supercell of 84 atoms, and the valence electrons relaxed (ΔSCF)", "program": "dft", "known_error": "In our tests without moments, this calculation in HSE06 missed 25 measured lines of B to Ti by 0.45 eV on average, mostly on the low side."}, "notes": ["The hole leaves the supercell charged. The DFT code adds 0.37 eV for its periodic images, with the electrons' permittivity of 5.0 to 6.4 that it gives in r²SCAN.", "Counted from the valence band's top, an energy tells as much of that top as of the atom's charge, and a spectrum that is counted from the Fermi level would lie higher.", "The sites of O are numbered as the structure lists them, and a value without a site is the mean over its atoms.", "The energies are the calculation's own, with no measured line to set their scale. In the supercell, the DFT code's search for a lower state of the electrons was off. Satellites, vibrations and surfaces are left out.", "The remaining notes are on the crystal's structure and ground state.", "In a wide-gap oxide of Ti, V, Nb, Ta, Mo or W, the gap in r²SCAN is typically 0 to 15% below the measured edge of absorption, by our tests."], "structure": {"cell": {"a": 12.795, "b": 4.893, "c": 5.579, "beta": 104.56}, "sites": [["Nb", "8f", 0.1403, 0.2423, 0.251], ["O", "4e", 0, 0.1058, 0.25], ["O", "8f", 0.1099, 0.4453, 0.9733], ["O", "8f", 0.2055, 0.07, 0.6281]], "relaxed_in": "r²SCAN", "starting_structure": "a measured one from the Crystallography Open Database"}, "values": {"binding_energy_from_the_valence_band_top_eV": 526.42, "binding_energy_from_the_valence_band_top_by_site_eV": {"O1": 526.46, "O2": 526.36, "O3": 526.46}, "counted_from": "the valence band's top"}, "ground_state": {"method": "r²SCAN", "program": "dft", "energy_above_hull_meV_per_atom": 0, "magnetic_order": "none"}, "notes_on_the_results": {"notes": ["The same calculation in plain r²SCAN gives a mean of 527.80 eV. Part of that difference is the core's own, and alike in all of the element's crystals."]}, "run_times": {"this_property": ["HSE06 single point (14 atoms, 36 k-points): 12 s on 16 vCPUs (AMD EPYC).", "r²SCAN DFPT permittivity and Born charges with their ground state (14 atoms, 60 k-points, 60-point k-mesh for the density and further k-points of its own for the field's response): 9 s on 16 vCPUs (AMD EPYC).", "pydefect, image-charge correction: 2 s on 4 vCPUs (AMD EPYC).", "HSE06 ΔSCF core-level binding energy from a ground state and a spin-polarised core-hole run, 3 runs (84 atoms, 9 k-points): 29 to 59 min each on 32 vCPUs (AMD EPYC), summing to 2.4 h.", "r²SCAN single point (14 atoms, 54 k-points): 12 s on 4 vCPUs (AMD EPYC).", "r²SCAN ΔSCF core-level binding energy from a ground state and a spin-polarised core-hole run, 3 runs (84 atoms, 9 k-points): 91 s to 2.4 min each on 16 vCPUs (AMD EPYC), summing to 5.8 min.", "Together these used 80 vCPU-hours."]}}